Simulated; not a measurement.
{"series": "Capture at the (+1/0) level of Na on a cation's site, in several hosts", "what_changes": "the host", "about": "These values are gathered from the members' own records, and the series may have further members that aren't given here. A pair of members is compared in the methods that have both. The methods disagree on it if two put it in opposite orders, each by more than any stated margin, and it's otherwise too close to tell if one is within that margin. Signs are counted likewise. A percentage is null where the mean size is within the margin. Agreement between methods doesn't show that they're right.", "quantities": [{"quantity": "the level above the valence band, in eV", "methods_and_checks": ["DFT, in supercells of 120 to 224 sites, with the screened hybrid HSE06, r²SCAN with 1/ε∞ of exact exchange (DD-r²SCAN), the middle-range hybrid HISS and plain r²SCAN. Each has its own band edges and its own curves, along the line between the two charges' minima. A small v is a vacancy. HSE06's levels passed their lab check, missing 55 measured ones, mostly in Si, Ge and GaN, by 0.13 eV on average (10% of the gap), while HISS's and r²SCAN's failed it. HSE06's differences within a host missed by 0.14 eV, nearly their own mean size, its only three in oxides were about 0.4 eV too shallow, and no gate oxide or silicon nitride was checked."], "members": [{"member": "Na_In in bixbyite In₂O₃", "note": "It lies on site 2 of In's 2 kinds (6 O at a mean 2.19 Å in the crystal). Its own record has further notes. The search for starts, in HSE06 or r²SCAN, met a state well under its own lowest Na_In(+1), at this charge or another, in which the host had rearranged further or another defect had formed. That state wasn't taken as a start.", "DD-r²SCAN": 0.98, "HISS": 0.94, "r²SCAN": 0.37}, {"member": "Na_Ga in wurtzite GaN", "note": "Its own record has further notes.", "HISS": 0.82}, {"member": "Na_Ga in β-Ga₂O₃", "note": "It lies on site 2 of Ga's 2 kinds (6 O at a mean 2.00 Å in the crystal). Its own record has further notes.", "DD-r²SCAN": 1.73, "HISS": 1.57, "r²SCAN": 0.18}, {"member": "Na_Al in wurtzite AlN", "note": "Its own record has further notes.", "DD-r²SCAN": 1.42, "HISS": 1.34, "r²SCAN": 0.47}, {"member": "Na_Hf in monoclinic HfO₂", "note": "Its own record has further notes. It's outside the gap in r²SCAN. The search for starts, in HSE06 or r²SCAN, met a state well under its own lowest Na_Hf(+1), at this charge or another, in which the host had rearranged further or another defect had formed. That state wasn't taken as a start.", "DD-r²SCAN": 1.07, "HISS": 1.11, "r²SCAN": -0.03}, {"member": "Na_Al in α-Al₂O₃", "note": "Its own record has further notes.", "DD-r²SCAN": 1.79, "HISS": 1.25, "r²SCAN": 0.22}, {"member": "Na_Ca in fluorite CaF₂", "note": "Its own record has further notes. It's outside the gap in r²SCAN.", "DD-r²SCAN": 2.7, "HISS": 1.2, "r²SCAN": -0.25}]}, {"quantity": "the mean of the two charges' relaxation energies, in eV", "methods_and_checks": ["DFT, in supercells of 120 to 224 sites, with the screened hybrid HSE06, r²SCAN with 1/ε∞ of exact exchange (DD-r²SCAN), the middle-range hybrid HISS and plain r²SCAN. Each has its own band edges and its own curves, along the line between the two charges' minima. A small v is a vacancy. These missed their lab check: 20 in HSE06, mostly in GaN, were too large by 0.17 eV on average (53% of their mean), as an offset and not a factor, though changes within a host were good to 28%."], "members": [{"member": "Na_In in bixbyite In₂O₃", "note": "It lies on site 2 of In's 2 kinds (6 O at a mean 2.19 Å in the crystal). Its own record has further notes. HSE06's and r²SCAN's rest on an extended curve.", "DD-r²SCAN": 1.01, "HISS": 1.1, "r²SCAN": 1.05}, {"member": "Na_Ga in wurtzite GaN", "note": "Its own record has further notes.", "DD-r²SCAN": 0.52, "HISS": 0.7, "r²SCAN": 0.27}, {"member": "Na_Ga in β-Ga₂O₃", "note": "It lies on site 2 of Ga's 2 kinds (6 O at a mean 2.00 Å in the crystal). Its own record has further notes. r²SCAN's rests on an extended curve.", "DD-r²SCAN": 1.36, "HISS": 1.44, "r²SCAN": 0.57}, {"member": "Na_Al in wurtzite AlN", "note": "Its own record has further notes.", "DD-r²SCAN": 0.74, "HISS": 0.86, "r²SCAN": 0.43}, {"member": "Na_Hf in monoclinic HfO₂", "note": "Its own record has further notes. HSE06's, DD-r²SCAN's, HISS's and r²SCAN's rest on an extended curve.", "DD-r²SCAN": 1.49, "HISS": 1.6}, {"member": "Na_Al in α-Al₂O₃", "note": "Its own record has further notes. HSE06's and r²SCAN's rest on an extended curve.", "DD-r²SCAN": 1.56, "HISS": 1.55, "r²SCAN": 0.59}, {"member": "Na_Ca in fluorite CaF₂", "note": "Its own record has further notes. HSE06's, HISS's and r²SCAN's rest on an extended curve.", "DD-r²SCAN": 3.19}]}, {"quantity": "the classical barrier to capturing an electron, in eV, where the level is in the gap and the curves give one under 2.5", "methods_and_checks": ["DFT, in supercells of 120 to 224 sites, with the screened hybrid HSE06, r²SCAN with 1/ε∞ of exact exchange (DD-r²SCAN), the middle-range hybrid HISS and plain r²SCAN. Each has its own band edges and its own curves, along the line between the two charges' minima. A small v is a vacancy. These missed their lab check: half of 16 in HSE06 were 0.12 to 2.3 eV where the measured activation energy is under 0.09, so a high one doesn't show that the real capture is slow."], "members": [{"member": "Na_In in bixbyite In₂O₃", "note": "It lies on site 2 of In's 2 kinds (6 O at a mean 2.19 Å in the crystal). Its own record has further notes.", "r²SCAN": 0.0}, {"member": "Na_Ga in wurtzite GaN", "note": "Its own record has further notes. HSE06's is not found, as the level stops moving. HISS's rests on an extended curve. In HSE06 the carrier moves to other atoms on the way to the conduction band, and the curves follow it."}, {"member": "Na_Ga in β-Ga₂O₃", "note": "It lies on site 2 of Ga's 2 kinds (6 O at a mean 2.00 Å in the crystal). Its own record has further notes."}, {"member": "Na_Al in wurtzite AlN", "note": "Its own record has further notes. HSE06's is not found, as the level stops moving. In HSE06 the carrier moves to other atoms on the way to the conduction band, and the curves follow it."}, {"member": "Na_Hf in monoclinic HfO₂", "note": "Its own record has further notes. HSE06's is over 2.5."}, {"member": "Na_Al in α-Al₂O₃", "note": "Its own record has further notes. HSE06's is not found, as the level stops moving. In HSE06 the carrier moves to other atoms on the way to the conduction band, and the curves follow it."}, {"member": "Na_Ca in fluorite CaF₂", "note": "Its own record has further notes. HSE06's is over 2.5."}]}, {"quantity": "the classical barrier to capturing a hole, in eV, where the level is in the gap and the curves give one under 2.5", "methods_and_checks": ["DFT, in supercells of 120 to 224 sites, with the screened hybrid HSE06, r²SCAN with 1/ε∞ of exact exchange (DD-r²SCAN), the middle-range hybrid HISS and plain r²SCAN. Each has its own band edges and its own curves, along the line between the two charges' minima. A small v is a vacancy. These missed their lab check: half of 16 in HSE06 were 0.12 to 2.3 eV where the measured activation energy is under 0.09, so a high one doesn't show that the real capture is slow."], "members": [{"member": "Na_In in bixbyite In₂O₃", "note": "It lies on site 2 of In's 2 kinds (6 O at a mean 2.19 Å in the crystal). Its own record has further notes. HSE06's, DD-r²SCAN's, HISS's and r²SCAN's rest on an extended curve.", "DD-r²SCAN": 0.0, "HISS": 0.01, "r²SCAN": 0.08}, {"member": "Na_Ga in wurtzite GaN", "note": "Its own record has further notes. HSE06's and HISS's rest on an extended curve. In DD-r²SCAN the carrier moves to other atoms on the way to the valence band, and the curves follow it.", "DD-r²SCAN": 0.05, "HISS": 0.01, "r²SCAN": 0.03}, {"member": "Na_Ga in β-Ga₂O₃", "note": "It lies on site 2 of Ga's 2 kinds (6 O at a mean 2.00 Å in the crystal). Its own record has further notes. HSE06's, DD-r²SCAN's and HISS's rest on an extended curve.", "DD-r²SCAN": 0.05, "HISS": 0.01, "r²SCAN": 0.06}, {"member": "Na_Al in wurtzite AlN", "note": "Its own record has further notes. DD-r²SCAN's, HISS's and r²SCAN's rest on an extended curve.", "r²SCAN": 0.0}, {"member": "Na_Hf in monoclinic HfO₂", "note": "Its own record has further notes. HSE06's, DD-r²SCAN's and HISS's rest on an extended curve.", "DD-r²SCAN": 0.02, "HISS": 0.03}, {"member": "Na_Al in α-Al₂O₃", "note": "Its own record has further notes. HSE06's and DD-r²SCAN's rest on an extended curve.", "DD-r²SCAN": 0.02, "HISS": 0.01, "r²SCAN": 0.06}, {"member": "Na_Ca in fluorite CaF₂", "note": "Its own record has further notes. HSE06's, DD-r²SCAN's and HISS's rest on an extended curve.", "DD-r²SCAN": 0.0}]}]}